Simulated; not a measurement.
{"formula": "BaZn3Ge2", "space_group": "C2/m", "property": "plasma frequency and Fermi velocity", "method": {"name": "r²SCAN", "program": "The DFT code and BoltzTraP2 26.3.1", "known_error": "In our tests on 28 metals, its plasma frequencies missed the measured ones by 13% in the median and were mostly too high, most of all in the magnets Fe and FeSn, at 1.7 and 2.6 times the measured."}, "notes": ["BoltzTraP2 interpolated the bands from 685 irreducible k-points. The sums over the Fermi surface are at 300 K, without spin–orbit coupling. The plasma frequency is Drude's, unscreened. All electrons are taken to have one mean free path λ, which isn't calculated. Correlations that make electrons heavier are left out."], "values": {"plasma_frequency_eV": 2.99, "rms_fermi_velocity_1e5_m_per_s": 6.18, "resistivity_times_mean_free_path_1e-16_ohm_m2": 36.2, "lowest_plasma_frequency_eV": 2.19, "highest_plasma_frequency_eV": 3.33, "resistivity_times_mean_free_path_along_best_axis_1e-16_ohm_m2": 28.9, "resistivity_times_mean_free_path_along_worst_axis_1e-16_ohm_m2": 61.2}, "structure": {"cell": {"a": 16.336, "b": 4.251, "c": 7.867, "beta": 113}, "sites": [["Ba", "4i", 0.1492, 0, 0.0665], ["Zn", "4i", 0.0417, 0, 0.3841], ["Zn", "4i", 0.321, 0, 0.5602], ["Zn", "4i", 0.4097, 0, 0.3448], ["Ge", "4i", 0.1928, 0, 0.6685], ["Ge", "4i", 0.4846, 0, 0.8166]], "relaxed_in": "r²SCAN", "starting_structure": "a calculated one from the Alexandria database"}, "ground_state": {"method": "r²SCAN", "program": "dft", "energy_above_hull_meV_per_atom": 78, "magnetic_order": "none"}, "notes_on_the_results": {"notes": ["The plasma frequency is 3.33 eV along b, 3.30 at 9° from [10−1] and 2.19 at 29° from the normal to the ab plane, with a root mean square of 2.99. On their own k-mesh, these sums have 0.19 states per eV and atom at the Fermi level.", "The resistivity times λ is 28.9 × 10⁻¹⁶ Ω m² along b, 31.5 at 5° from [10−1] and 61.2 at 26° from the normal to the ab plane, with a harmonic mean of 36.2."]}, "run_times": {"this_property": ["r²SCAN single point with band energies, 5 runs (12 atoms, 200 k-points): from 18 s (bands at 112 k-points) to 82 s (bands at 685 k-points) on 16 vCPUs (Intel Xeon), summing to 3.0 min.", "BoltzTraP2, band interpolation and Boltzmann transport, 3 runs (12 atoms, 5 bands): from 3 s (112 irreducible k-points) to 4 s (685 irreducible k-points) on 4 vCPUs (Intel Xeon), summing to 11 s.", "Together these used 49 vCPU-minutes."]}}